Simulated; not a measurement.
{"formula": "CuC2N3", "space_group": "Cmcm", "property": "effective masses", "method": {"name": "r²SCAN+rVV10 without spin–orbit coupling or phonons, as the bare bands' conductivity masses, averaged over each edge's carriers at 300 K", "program": "The DFT code and BoltzTraP2 26.3.1", "known_error": "In our tests against HSE06 with spin–orbit coupling, r²SCAN's mean masses were 8% off for the electrons of 12 semiconductors and 13% off for the holes of nine, which were mostly too light."}, "notes": ["A carrier's mass is the harmonic mean over directions.", "The distance to the next band is the least at one k-point, among the states within 0.1 eV of the edge.", "Coordinates of k are in the reciprocal axes of the conventional cell.", "The remaining notes are on the crystal's structure and ground state.", "The gap in r²SCAN+rVV10 is typically 20 to 30% too narrow, by our tests."], "caution": "Some of these results are doubtful; see the notes after them.", "values": {"electron_mass_mₑ": 0.38, "electron_masses_by_direction_mₑ": {"along c": 0.2, "along a": 0.55, "along b": 0.91}, "electron_density_of_states_mass_mₑ": 0.75, "effective_density_of_conduction_states_at_300_K_per_cm3": 1.6e+19, "conduction_bottom_at": "zone-boundary point k = (0.5, 0.5, 0)", "distance_to_the_next_conduction_band_eV": 1.4, "hole_mass_mₑ": 1.3, "hole_masses_by_direction_mₑ": {"along c": 0.53, "along a": 3.1, "along b": 14}, "hole_density_of_states_mass_mₑ": 5.8, "effective_density_of_valence_states_at_300_K_per_cm3": 3.5e+20, "valence_top_at": "zone-boundary point k = (0, 1, 0)", "distance_to_the_next_valence_band_eV": 0.01}, "structure": {"cell": {"a": 3.37, "b": 5.791, "c": 15.611}, "sites": [["Cu", "4a", 0, 0, 0], ["C", "8f", 0, 0.1842, 0.1767], ["N", "4c", 0, 0.2846, 0.25], ["N", "8f", 0, 0.1196, 0.1059]], "relaxed_in": "r²SCAN+rVV10", "starting_structure": "a calculated one from the Materials Cloud three-dimensional crystals database, as copied in the data set Massive Atomic Diversity"}, "ground_state": {"method": "r²SCAN+rVV10", "program": "dft", "energy_above_hull_meV_per_atom": 346, "magnetic_order": "none"}, "notes_on_the_results": {"notes": ["HSE06 puts the valence top near k = (0, 0.33, 0), so the holes' masses may differ from these."]}, "run_times": {"this_property": ["r²SCAN+rVV10 single point with band energies, 5 runs (12 atoms, 60 k-points): from 7 s (bands at 86 k-points) to 19 s (bands at 320 k-points) on 16 vCPUs, summing to 67 s.", "BoltzTraP2, band interpolation and Boltzmann transport (12 atoms, 5 bands, 581 irreducible k-points): 14 s on 4 vCPUs (AMD EPYC).", "Together these used 19 vCPU-minutes."]}}